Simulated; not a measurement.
{"fragment": "SiH4", "formula": "SiH4", "covered_by": "F*, 14 in the cell, or 12.8 a nm²", "face": "Ir(211)", "about": "Part of a network of reactions for the thermal atomic layer deposition of Ir on itself. The slab was cut from the crystal at rev-vdW-DF2's lattice (a = 3.859 Å), and is 8.5 Å thick, with its lowest 50% of atoms held. It has (111) terraces three atoms wide, between (100) steps. In rev-vdW-DF2's tests of this slab with Cl, CO and an adatom, a finer k-mesh than the energies' moved an energy of adsorption by up to 0.008 eV (0.4%), a wider cell (where the site was the same) by 0.009 eV (0.5%), and more held layers by 0.02 eV (1.2%), where the percentages are of those energies' mean size.", "method": "Plane-wave PAW DFT in our DFT code. rev-vdW-DF2 made the structures and vibrations, from starts that learned potentials proposed, and r²SCAN+rVV10, optB88-vdW and RPBE are single points on those structures. optB88-vdW is close kin to rev-vdW-DF2, so their agreement shows little. RPBE has no dispersion, so it binds large fragments too weakly, to the slab and to each other. A star marks what is adsorbed. Energies are electronic, with no zero-point energy unless they say so. PET-MAD ran with D3 dispersion. The slab is Ir72, with its lowest 36 atoms held, in a cell of 1.09 nm² by 27.5 Å, with a dipole correction. Its k-mesh is 2×2 shifted for structures and 3×3 shifted for energies, which are extrapolated from a Gaussian smearing of 0.2 eV. Each energy had a search for lower electronic states. rev-vdW-DF2's also tested for a magnet, and the other methods have spin only where it found one. In a bond or a structure the slab's atoms are marked (s) and the layer's (l), and z is from the slab's highest atom under the layer alone. Atoms count as bonded within 1.22 times the sum of their covalent radii plus 0.1 Å, and hollows of different stacking aren't told apart. Wavenumbers are with the slab held still, so by the reduced mass the stretch of a bond to one of its atoms is too low, by up to about half where that atom is much the lighter. The layer is held still too, so the stretch of a heavy atom's bond to one of its light atoms can be several times too low. The layer's copies are spectators, and whatever the equation names is added to them. Every structure has that same count, which stay whole on the slab but are arranged anew, and its energy is taken against the layer alone, as its own search arranged it, which needn't be the lowest way. What is added can squeeze the spectators into the rest of a small cell, which can cost more than on a wide face at this coverage. Only a metal atom that is added, bare or in a complex, may bond to spectators, and not if one of its ligands is their like. Any other bond to one counts as another species, and so as another step. Whether such a layer would form, or last at a process's temperature, isn't tested here.", "the_layer_alone_in_rev-vdW-DF2": {"copies_by_their_bonds": {"F to 2 Ir": 8, "F to 1 Ir": 6}}, "known_errors": ["Against 9 binding energies of H, O and small molecules on Ru, Rh and Ir, derived from measurements, the mean absolute error was 0.33 eV (29% of the mean size) in rev-vdW-DF2, 0.49 (43%) in r²SCAN+rVV10, 0.33 (29%) in optB88-vdW and 0.29 (25%) in RPBE. In rev-vdW-DF2, all of them were too strong. RPBE's error is mostly that of NH₃ and two alkanes, which it binds too weakly or not at all. In rev-vdW-DF2, 7 differences between them of over 0.2 eV (0.61 on average) were 25% off, and 100% had the right sign. So rev-vdW-DF2 missed our pass mark (0.2 eV and 25%, with differences under 50% off and 85% right in sign). Trends between faces are barely tested. No measured case had a halogen, a precursor or a large ligand, or was on Mo or a compound.", "That check is of clean faces. Among spectators only two values were checked, water's binding among O on Ru and CO's barrier to burning among O on Rh (with 0.44 of a layer, against the measured 0.5), and the mean absolute error was 0.18 eV (20% of the mean size) in rev-vdW-DF2, 0.33 (37%) in r²SCAN+rVV10, 0.18 (21%) in optB88-vdW and 0.27 (30%) in RPBE. These are too few for a pass.", "A lower arrangement may exist. A fragment that is no step's reactant has seldom had such a start.", "Of 161 random states and tops on covered faces, a search twice as long from another seed found one lower by over 0.1 eV for 29 (18%), by 1.12 eV at most, and only a higher one for 25. It found one for 1 of the 2 that had none.", "In 14 random cases with no spin in the narrower cells, VASP's r²SCAN+rVV10 gave the saddles' heights over their two ends within 0.008 eV of this program's on average (1.0% of their mean size), and 0.04 eV at worst."], "search": "The learned potential PET-MAD relaxed 56 starts, and then 48 changes to the lowest. The starts brought the free molecule down onto the layer or into a hole in it, so a lower form may lie behind a barrier. Some were set aside, as it broke up (15 starts); a spectator rose out of contact with the slab (6 starts); it bonded to a spectator (4 starts). Another learned potential relaxed the lowest again. DFT relaxed 5 of the proposed structures.", "reaction": "SiH4(g) → SiH4*", "its_energy_eV": {"covered": {"rev-vdW-DF2": -0.89, "r²SCAN+rVV10": -1.55, "optB88-vdW": -0.66, "RPBE": 0.64, "range": "2.19 eV, 234% of their mean size (0.89 eV without RPBE)", "signs": "differ, but only by RPBE's"}}, "entrance": "PET-MAD pressed the molecule through the layer onto the slab and lifted it off in several ways, and DFT relaxed only the highest point of the lowest one or two, with the height of its centre held and springs that keep its bonds from stretching far, which can raise it. A point whose layer then moved by over 0.8 Å is passed over, so the easiest way in may be lower. It lay 2.0 Å from the slab, and at -0.16 eV against the free molecule in rev-vdW-DF2. So no clear barrier over the gas was seen, but the potential may hide one further in. In rev-vdW-DF2 it takes 1.1 eV/Å to hold it there, so it's on a steep slope, and the top lies elsewhere. The layer moved by up to 0.3 Å in that relaxation, so a point further in may lie higher.", "in_rev-vdW-DF2": {"bonded": "Si to 2 Ir; H to 1 Ir (×2)", "bonds_to_the_slab_Å": {"Si1–Ir(s)": [2.42, 2.43], "H4–Ir(s)": [1.64], "H5–Ir(s)": [1.64]}, "own_bonds_Å": {"Si1–H2": 1.49, "Si1–H3": 1.48, "Si1–H4": 1.89, "Si1–H5": 1.89}, "bader_charge_e": 0.96, "bader_charges_e": {"Si1": 2.3, "H2": -0.59, "H3": -0.57, "H4": -0.09, "H5": -0.09}, "work_function_eV": {"the_layer_alone": 7.7, "with_it": 7.18}, "wavenumbers_cm-1": "135 212 319 468 493 522 567 630 752 779 907 1942 1955 2131 2196", "to_the_nearest_spectators_Å": ["H5–F(l) 2.21", "H4–F(l) 2.23", "H5–F(l) 2.27"], "structure_Å": "Si1 0.00 0.00 1.09; H2 -0.92 -1.13 1.40; H3 0.50 0.62 2.35; H4 -1.28 1.35 0.74; H5 1.61 -0.93 0.74; Ir(s) -0.59 1.48 -0.73; Ir(s) 1.56 -0.25 -0.74; F(l) 1.02 -3.05 0.52; F(l) -3.29 0.40 0.60; F(l) 3.42 -2.26 1.07"}, "notes": ["On the clean face it relaxed to SiH2* + 2 H*."], "doubts": ["Some of these results are doubtful; see the notes after them."], "notes_on_the_results": {"doubts": ["SiH4* has a pose 0.25 eV lower in rev-vdW-DF2 that counts as broken, though its Si–H distance is only 2.01 Å, so its energy depends on where a bond is taken to end.", "In rev-vdW-DF2 2 of 5 starts of SiH4* didn't stay as they were. The lowest of those became SiH2* + 2 H*, 0.25 eV below the given state, which may be short-lived.", "On PET-MAD 25 of 56 starts of SiH4* broke up, so it may split where it reaches the slab, as most of those starts put it in a ready hole in the layer. Its state is only the lowest that stayed whole."]}, "run_times": ["a search for a fragment's layers with the learned potential PET-MAD (98 atoms): 3,313 s on 16 vCPUs (AMD EPYC).", "anneals by molecular dynamics, and relaxations with a learned potential, and not DFT (86 atoms): 99 s on one shared H100.", "relaxations with a learned potential, and not DFT, 2 runs (86 to 91 atoms): 1 to 2 s each on one shared H100.", "rev-vdW-DF2 relaxation of a slab in our DFT code, 10 runs (86 to 91 atoms): 66 to 560 s each on 16 vCPUs (AMD EPYC, Intel Xeon).", "rev-vdW-DF2 single point on a slab in our DFT code, with a search for lower electronic states, 5 runs (86 to 91 atoms): 44 to 679 s each on 16 vCPUs (AMD EPYC).", "a search for a fragment's poses with the learned potential PET-MAD (77 atoms): 247 s on 16 vCPUs (Intel Xeon).", "a search for a fragment's poses among spectators with the learned potential PET-MAD (91 atoms): 838 s on 16 vCPUs (AMD EPYC).", "r²SCAN+rVV10 single point on a slab in our DFT code, with a search for lower electronic states, 3 runs (86 to 91 atoms): 248 to 574 s each on 16 vCPUs (AMD EPYC, Intel Xeon).", "optB88-vdW single point on a slab in our DFT code, with a search for lower electronic states, 3 runs (86 to 91 atoms): 49 to 137 s each on 16 vCPUs (AMD EPYC, Intel Xeon).", "RPBE single point on a slab in our DFT code, with a search for lower electronic states, 3 runs (86 to 91 atoms): 36 to 155 s each on 16 vCPUs (AMD EPYC, Intel Xeon).", "rev-vdW-DF2 force constants of an adsorbate by finite differences in our DFT code (91 atoms): 803 s on 16 vCPUs (Intel Xeon).", "rev-vdW-DF2 relaxation with a molecule's height held in our DFT code, with the learned potential PET-MAD choosing the steps, 2 runs (91 atoms): 129 to 200 s each on 16 vCPUs (AMD EPYC)."]}